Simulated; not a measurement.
{"formula": "Mn2CoSi", "space_group": "F-43m", "property": "optical response and colour of a metal", "method": {"name": "r²SCAN", "program": "dft", "known_error": "In our tests on 21 metals, its reflectance near 633 nm missed the measured one by 4 percentage points in the median, but by 19 to 28 in copper, TiN and AuAl₂, and in an earlier test by 38 in VN."}, "notes": ["The spectrum is that of independent particles, without local fields or spin–orbit coupling. The free electrons' damping isn't calculated, but taken as 0.1 eV. The transitions between bands are smeared by 0.1 eV, and their lifetimes, which would smooth peaks and dips, are left out.", "A reflectance is a flat surface's at normal incidence, and the colour is that of its mirror reflection in daylight. They and ε are means over polarisations. The film is free-standing and has that mean ε, and the sunlight is AM1.5G. The sphere is far smaller than the wavelength, and a value for a range is a mean over photon energy. The dip is the lowest clear local minimum from 390 to 750 nm, and its place is only rough.", "These are the figures of the magnetic order that is given, and can change much with that order. The plasma energy and colour can be far off if the moments are false.", "The lowest plasmon is taken as the first energy at which ε₁ rises through zero with an ε₂ under 2, or under 5 if that zero is sharp. The strongest peak of energy loss can lie far higher. Over 8 eV ε₁ often grazes zero, so the plasmon can be many eV wide, and another zero could have counted. Its energy hasn't been tested against measurement.", "The remaining notes are on the crystal's structure and ground state.", "r²SCAN puts the magnetic metals Cr, Fe and Co too low in energy beside many of their compounds, so one that has been made can seem unstable, most of all where that element is among its competing phases.", "r²SCAN can give a metal moments that are too large, or that the real one lacks, and can choose the wrong order.", "r²SCAN's large moments on Mn made several metals' volumes over 5% too large in our tests."], "structure": {"cell": {"a": 5.637}, "sites": [["Mn", "4a", 0, 0, 0], ["Mn", "4c", 0.25, 0.25, 0.25], ["Co", "4b", 0.5, 0.5, 0.5], ["Si", "4d", 0.75, 0.75, 0.75]], "relaxed_in": "r²SCAN", "starting_structure": "a calculated one from the Materials Project"}, "values": {"unscreened_plasma_energy_of_free_electrons_eV": 2.99, "lowest_plasmon_eV": 21.09, "interband_onset_eV": null, "reflectance_percent": {"450 nm": 56, "550 nm": 50, "633 nm": 49, "650 nm": 49}, "permittivity_at_633_nm": {"ε1": 16, "ε2": 20}, "dip_in_reflectance": {"wavelength_nm": 410, "reflectance_percent": 50}, "interband_ε2": {"0.5 eV": 18, "0.75 eV": 10, "1 eV": 14, "1.25 eV": 18, "1.5 eV": 16, "2 eV": 19, "3 eV": 20, "5 eV": 8.5}, "colour_CIELAB": {"L*": 76, "a*": -3, "b*": -6, "C*": 7}, "sunlight_absorbed_by_an_opaque_piece_percent": 50, "daylight_through_a_10_nm_film_percent": 19, "absorption_of_a_small_sphere_in_water_um2_per_um3": {"400 to 700 nm": 7.8, "700 to 1350 nm": 3.2}, "mean_interband_ε2_from_800_to_2500_nm": 15}, "ground_state": {"method": "r²SCAN", "program": "dft", "energy_above_hull_meV_per_atom": 71, "magnetic_order": "ferrimagnetic"}, "notes_on_the_results": {"notes": ["The mean ε₁ first rises through zero at 0.64 eV, but with an ε₂ of 17 that is too damped to count as a plasmon. The lowest zero that is sharp, or has little loss, is the plasmon at 21.09 eV.", "Up to 8 eV, the mean ε₂ of the transitions between bands has local peaks of 36 at 2.5 eV and 25 at 3.3 eV. It is already over 1 at 0.3 eV, the lowest energy that is looked at, so no onset is given. A clear window, in which it stays under 1 just above the plasmon, is looked for only where the plasmon lies under 5 eV.", "Between 0.5 and 5 eV, a small sphere of it in water absorbs with its most prominent peak at 0.69 eV, where its cross-section for each volume is 4.2 μm² per μm³ and ε is 3.3 + 14i. By 5 eV that cross-section has risen further, to 54. The sphere's plasmon needs ε₁ near −3.5 and a small ε₂."]}, "run_times": {"this_property": ["r²SCAN single point with independent-particle optics (4 atoms, 17×17×17 k-mesh, 31 empty bands, k·p interpolation between the k-points, spin-polarised): 4.4 min on 4 vCPUs (AMD EPYC)."]}}